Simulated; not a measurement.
{"formula": "Os", "space_group": "P6_3/mmc", "property": "sound speeds, the Debye temperature, and rough estimates of the thermal conductivity", "method": {"name": "Christoffel's equation for sound, starting from the crystal as relaxed in optB86b-vdW", "program": "VASP 6.6.1", "run_in": "optB86b-vdW", "by_quantity": ["Debye temperature, longitudinal speed of sound, transverse speed of sound: optB86b-vdW, from the elastic constants"], "in_general": "The elastic constants, from strained cells in the ground state's own method, give the speeds and the Debye temperature. Cahill's model gives the conductivity of a glass, and Slack's formula a rough one for the crystal, with no scattering calculated and the anharmonicity guessed from Poisson's ratio. In our test on 51 measured crystals, with r²SCAN's elastic constants, Slack's was typically off by a factor of 2.6, either way. The ground state's own program gives the stresses. Our own scripts fit the elastic constants to them, and apply the published formulas."}, "values": {"longitudinal_sound_speed_of_a_polycrystal_in_km/s": 5.88, "shear_sound_speed_of_a_polycrystal_in_km/s": 3.47, "Debye_mean_of_the_sound_speeds_in_km/s": 3.84, "highest_sound_speed_in_any_direction_in_km/s": 6.17, "lowest_sound_speed_in_any_direction_in_km/s": 3.42, "acoustic_impedance_of_a_polycrystal_in_MRayl": 131.6, "Debye_temperature_from_the_elastic_constants_in_K": 473, "least_lattice_thermal_conductivity_at_300_K_by_Cahill's_model_in_W/(m_K)": 1.05, "lattice_thermal_conductivity_at_300_K_by_Slack's_formula_in_W/(m_K)": null}, "structure": {"cell": {"a": 2.744, "c": 4.331}, "sites": [["Os", "2c", "1/3", "2/3", 0.25]], "relaxed_in": "optB86b-vdW", "starting_structure": "a measured one from the Crystallography Open Database"}, "notes_on_the_results": {"notes": ["Sound, from the elastic constants by VASP's optB86b-vdW: in a polycrystal 5.88 km/s lengthwise and 3.47 in shear, from a bulk modulus of 416 GPa, a shear modulus of 269 GPa and a density of 22.36 g/cm³. Its acoustic impedance is 131.6 MRayl.", "The three waves' speeds in km/s are 5.82, 3.43 and 3.42 along a; 6.17, 3.42 and 3.42 along c. Over all directions they range from 3.42 to 6.17.", "Debye temperature: 473 K, from a mean speed of 3.84 km/s, which is over the single crystal's directions and weights the slowest waves most.", "Cahill's model gives 1.05 W/(m K) at 300 K for the conductivity that its lattice would have as a glass, which is roughly the least that it could have.", "In optB86b-vdW it is a metal, whose electrons carry and scatter heat, so Slack's estimate is left out."]}, "run_times": {"this_calculation": ["The learned potential PET-OMat, finite-difference Hessian to precondition DFT's relaxation, 4 runs (2 atoms): 1 to 9 s each on 4 vCPUs (AMD EPYC), summing to 19 s.", "VASP, optB86b-vdW relaxation in a fixed cell for the elastic constants, 4 runs (2 atoms, 17,100 k-points): from 52 s (1 step) to 12 min (2 steps) on 16 vCPUs, summing to 22 min.", "Together these used 6.0 vCPU-hours."]}}